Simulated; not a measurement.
{"formula": "CsB3O5", "space_group": "P2_12_12_1", "property": "the band gap in LAK, TASK, mTASK or HLE17, semilocal stand-ins for a hybrid", "method": {"name": "a meta-GGA made for gaps, starting from the crystal as relaxed in r²SCAN", "program": "VASP 6.6.1", "settings": {"functional": "HLE17"}, "run_in": "HLE17", "in_general": "Each meta-GGA is self-consistent on the ground state's structure and magnetic order, without spin–orbit coupling. Against measured gaps, our mean signed errors for s–p semiconductors and for insulators over 4.5 eV were: TASK +0.1 and −0.5 eV, mTASK +0.4 and +0.5, LAK −0.2 and −2.4, HLE17 −0.3 and −1.7, and r²SCAN −0.6 and −2.5. All were low for oxides with empty d shells, and TASK averaged −0.7 in oxides and fluorides. VASP gives the levels, and our own scripts find the band edges. Any check in GPAW calls Libxc through a wrapper of our own for LAK and HLE17, and makes some of its PAW files afresh.", "caveats": ["HLE17's authors scaled its exchange and correlation empirically, partly to match semiconductors' measured band gaps, and this crystal may have been among those used."]}, "values": {"band_gap_in_HLE17_in_eV": 7.36, "excess_of_the_least_direct_gap_over_the_band_gap_in_HLE17_in_eV": 0.03}, "structure": {"cell": {"a": 6.047, "b": 8.48, "c": 9.599}, "sites": [["Cs", "4a", 0.0072, 0.2359, 0.1326], ["B", "4a", 0.0306, 0.9255, 0.8038], ["B", "4a", 0.071, 0.1472, 0.6445], ["B", "4a", 0.2364, 0.6275, 0.033], ["O", "4a", 0.0447, 0.7697, 0.7745], ["O", "4a", 0.0891, 0.5619, 0.944], ["O", "4a", 0.1277, 0.4804, 0.6026], ["O", "4a", 0.1682, 0.03, 0.7387], ["O", "4a", 0.2502, 0.2159, 0.5608]], "relaxed_in": "r²SCAN", "starting_structure": "a measured one from the Crystallography Open Database"}, "notes_on_the_results": {"notes": ["Band gap in HLE17, by VASP, on the structure that r²SCAN gave: 7.36 eV, indirect, from the zone-boundary point k = (0, 0.5, 0) to Γ. The least direct gap is 7.39 eV, at Γ. Here k is in the reciprocal axes of the conventional cell.", "Band gap in r²SCAN itself, by our DFT code in the ground state: 6.13 eV, indirect, from a point near k = (0, 0.23, 0) to Γ."]}, "run_times": {"this_calculation": ["VASP, HLE17 ground state and band-edge search (36 atoms, 24 k-points): 13 min on 16 vCPUs (AMD EPYC)."]}}